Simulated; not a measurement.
{"formula": "La6IrZn5", "space_group": "Cmmm", "property": "relaxed structure and formation energy", "method": {"name": "r²SCAN", "program": "our DFT code", "known_error": "On alloys and other crystals with few anions or none in our tests, it missed measured formation enthalpies by 0.05 eV per atom and volumes by 1.5% on average. Its competing phases and elements may have used any of our builds. Put on one zero, their energies agreed within 0.13 meV per atom in nine of ten, but about one magnetic run in fifty ended in another state."}, "notes": ["A learned potential took the relaxation's first steps, and DFT finished it. No distortion of lower symmetry was looked for, except any that an order of spins or orbitals brings, so the crystal may be unstable against one.", "The values with spin–orbit coupling rest on a further run, with no atom moved. All the others leave it out.", "The hull is built from a list of measured and predicted phases of these elements, in the same method. Most of those were relaxed by a learned potential and then loosely by DFT, which in a few left the potential's cell as it was.", "In our tests the cohesive energies of 22 transition metals missed by 0.4 eV per atom on average, and a compound carries its elements' errors in proportion.", "The states at the Fermi level are averaged over about 0.1 eV.", "A label such as La1 counts that element's sites, in the structure's order.", "The formation energy is relative to double hcp La, fcc Ir and hcp Zn.", "Our list of phases has no other structure of this formula, so none was compared."], "values": {"formation_energy_eV_per_atom": -0.408, "energy_above_hull_meV_per_atom": 29, "cohesive_energy_eV_per_atom": 3.58, "band_gap_eV": 0.0, "states_at_fermi_level_per_eV_per_atom": 0.75, "unenhanced_sommerfeld_coefficient_mJ_per_K2_per_mol_of_atoms": 1.77, "density_g_per_cm3": 7.25, "volume_Å3_per_atom": 25.82, "magnetic_order": "none", "formation_energy_with_spin_orbit_eV_per_atom": -0.406, "band_gap_with_spin_orbit_eV": 0.0, "states_at_fermi_level_with_spin_orbit_per_eV_per_atom": 0.73, "dimensions_of_bonding": 3, "is_polar": false, "nearest_neighbours_Å": {"La–Ir": 3.07, "La–Zn": 3.14}, "neighbours": {"La1": "2 Ir at 3.17 Å, 6 Zn (2 at 3.28, 2 at 3.36 and 2 at 3.40 Å) and 6 La (1 at 3.52, 4 at 3.62 and 1 at 3.93 Å)", "La2": "1 Ir at 3.07 Å, 7 Zn (2 at 3.14, 2 at 3.22 and 3 at 3.27 Å) and 6 La (3 at 3.62, 1 at 3.83 and 2 at 3.94 Å)", "Ir": "8 La (4 at 3.07 and 4 at 3.17 Å) [cube]", "Zn1": "8 La (4 at 3.14 and 4 at 3.28 Å)", "Zn2": "8 La (2 at 3.14, 4 at 3.22 and 2 at 3.36 Å)", "Zn3": "8 La (6 at 3.27 and 2 at 3.40 Å)"}, "shortest_distances_of_other_pairs_Å": {"Zn–Zn": 3.42, "Ir–Zn": 3.72}, "lowest_mixture_of_other_formulas": [{"formula": "LaZn", "space_group": "Pm-3m", "share_of_atoms": 0.389, "formation_energy_eV_per_atom": -0.329, "structure_is_from": "the Materials Project"}, {"formula": "LaZn2", "space_group": "Imma", "share_of_atoms": 0.333, "formation_energy_eV_per_atom": -0.4, "structure_is_from": "the Materials Project"}, {"formula": "La7Ir3", "space_group": "P6_3mc", "share_of_atoms": 0.278, "formation_energy_eV_per_atom": -0.635, "structure_is_from": "the Materials Project"}], "energy_above_that_mixture_meV_per_atom": 29}, "structure": {"cell": {"a": 5.262, "b": 15.806, "c": 7.45}, "sites": [["La", "4k", 0, 0, 0.2364], ["La", "8n", 0, 0.3429, 0.2431], ["Ir", "2b", 0.5, 0, 0], ["Zn", "2c", 0.5, 0, 0.5], ["Zn", "4i", 0, 0.1807, 0], ["Zn", "4j", 0, 0.1753, 0.5]], "relaxed_in": "r²SCAN", "before_relaxation": {"source": "a calculated one from the Alexandria database", "space_group": "Cmmm", "cell": {"a": 5.281, "b": 15.843, "c": 7.471}, "sites": [["La", "4k", 0, 0, 0.2346], ["La", "8n", 0, 0.3424, 0.2436], ["Ir", "2b", 0.5, 0, 0], ["Zn", "2c", 0.5, 0, 0.5], ["Zn", "4i", 0, 0.1798, 0], ["Zn", "4j", 0, 0.173, 0.5]]}}, "repeats": [{"of": "relaxation and ground state", "report": ["VASP relaxed La₆IrZn₅ again in r²SCAN, from our DFT code's structure but with its own starting spins, with VASP's own PAW files and energies of the elements. Our DFT code's values are in brackets.", "It has space group Cmmm, with a = 5.279 Å (5.262 Å), b = 15.806 Å (15.806 Å), c = 7.440 Å (7.450 Å), and no atom shifted by more than 0.013 Å within the cell.", "Formation energy: −0.414 eV per atom (−0.408).", "Volume: 25.86 Å³ per atom (25.82).", "Gap: 0.00 eV (0.00)."], "run_times": {"this_calculation": ["The learned potential PET-OMat, finite-difference Hessian to precondition DFT's relaxation (12 atoms): 12 s on 4 vCPUs (AMD EPYC)."]}}], "notes_on_the_results": {"notes": ["The relaxed crystal is itself among the listed phases, one from Alexandria.", "No lower state came from starting with parallel or opposed spins."]}, "run_times": {"relaxation_and_ground_state": ["The learned potential PET-MAD, first guess at the structure, which DFT may not use (12 atoms): 13 s on 4 vCPUs (AMD EPYC).", "Our DFT code, r²SCAN single point, 9 runs (12 atoms): from 14 s (120 k-points, light settings) to 47 s (120 k-points, spin-polarised, light settings) on 4 vCPUs (AMD EPYC), summing to 4.5 min.", "Our DFT code, r²SCAN single point, 3 runs: from 15 s (12 atoms, 320 k-points) to 24 s (24 atoms, 80 k-points, spin-polarised, light settings) on 16 vCPUs, summing to 62 s.", "Our DFT code, r²SCAN relaxation (12 atoms, 144 k-points, 4 steps): 14 s on 16 vCPUs (AMD EPYC).", "Our DFT code, r²SCAN single point with band energies (12 atoms, 144 k-points, bands at 134 k-points): 20 s on 16 vCPUs (AMD EPYC).", "Our DFT code, r²SCAN single point with density of states (12 atoms, 72 k-points, 576-point k-mesh for the density of states): 22 s on 16 vCPUs (AMD EPYC).", "Our DFT code, r²SCAN+SOC single point with density of states (12 atoms, 72 k-points, 576-point k-mesh for the density of states): 56 s on 16 vCPUs (AMD EPYC).", "Together these used 65 vCPU-minutes."]}}